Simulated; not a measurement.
{"formula": "ScZrV2Sb2", "space_group": "I4mm", "property": "magnetocrystalline anisotropy and orbital moments", "method": {"name": "r²SCAN with spin–orbit coupling, in the projected form, by second variation, summed by tetrahedra, without the spins' canting", "program": "dft", "known_error": "On 20 ferromagnetic metals in our tests, given their measured structures and orders, it had the measured easy direction for 16 and the anisotropy constant within a factor of two for 10, but another order can reverse its sign. r²SCAN has no unique form for spins that can tilt. On 60 random magnets with small cells, in the DFT code but with smearing, older PAW data and coarser k-meshes, the spin–orbit part in its multicollinear form, which we trust less, differed from the projected form's by a median of 21%, and had the other sign for 6."}, "notes": ["In the calculated order, spins are opposed in all of the V–V pairs at 2.84 Å and in none at 4.01 Å. The real crystal's pattern can be another.", "The anisotropy is for 0 K, and includes the dipolar energy. We haven't tested the orbital moments against measurements.", "The remaining notes are on the crystal's structure and ground state.", "r²SCAN's large moments on V made several metals' volumes over 5% too large in our tests."], "caution": "The crystal's structure or ground state is in some doubt; see the notes after the results.", "structure": {"cell": {"a": 4.009, "c": 14.944}, "sites": [["Sc", "2a", 0, 0, 0], ["Zr", "2a", 0, 0, 0.3454], ["V", "4b", 0, 0.5, 0.1735], ["Sb", "2a", 0, 0, 0.5429], ["Sb", "2a", 0, 0, 0.8042]], "relaxed_in": "r²SCAN", "starting_structure": "a calculated one from the Open Quantum Materials Database"}, "values": {"anisotropy_constant_MJ_per_m3": 0.38, "anisotropy_energy_meV_per_magnetic_atom": 0.14, "easy_axis": "c", "direction_is_clear_of_the_k_point_error": true, "orbital_moments_μB": {"spins along c": {"V": -0.019}, "spins along a": {"V": -0.016}}}, "ground_state": {"method": "r²SCAN", "program": "dft", "energy_above_hull_meV_per_atom": 32, "magnetic_order": "antiferromagnetic"}, "notes_on_the_results": {"notes": ["Spin–orbit coupling is added to the collinear state by second variation. In r²SCAN the spin moments within atomic spheres are V ±1.86 μB.", "The easy axis is c. Spins at right angles to it, along a, cost 0.142 meV per magnetic atom more, so K = 0.379 MJ/m³, to within about 0.033 from the k-points and how they are summed.", "In meV per magnetic atom, the energy along a less that along c is made of +0.118 from spin–orbit coupling in second variation with smearing, +0.006 from removing the smearing and +0.019 from the dipolar fields between the atoms (without a sample's shape). Half the change in each element's spin–orbit energy is Sc −0.001, Zr +0.007, V +0.040, Sb +0.071. That splits what two elements cause together equally between them, and would add up to the first part if second order were exact.", "Orbital moments are means over a site's atoms, projected on orthogonalised (Löwdin) atomic orbitals, in second variation, and positive where parallel to the atom's spin.", "The dipolar part is summed over the spin density of the run without spin–orbit coupling. It leaves out each atom's field on itself, taking an atom to be all the points that lie nearest to it. With touching spheres as the atoms, it would be +0.020 meV per magnetic atom, in place of +0.019.", "In its projected form, r²SCAN sees the spin density only along the direction that is being tested, so a tilt of the spins away from that direction has no exchange field. Symmetry lets the spins cant when they lie along some of these directions. The projected form leaves out the energy of that canting, which can exceed the whole anisotropy, and reverse its sign.", "The finest k-mesh has 3,888 points. The directions' energies are summed on it by tetrahedra, which have no smearing but converge more slowly with the k-mesh. The density, the spin and orbital moments and the elements' shares have a Gaussian smearing of 0.1 eV. The PAW data and the cutoff, of 429 eV, are the defaults of the DFT code.", "The remaining notes are on the crystal's structure and ground state.", "Only some starts reach its moments, and DFT often gives such a metal moments that the real one lacks, so this one's may not be real."]}, "run_times": {"this_property": ["r²SCAN single point (6 atoms, 486 k-points, spin-polarised): 67 s on 4 vCPUs (Intel Xeon).", "NumPy and SciPy, dipolar sum over the spin density: 5 s on 4 vCPUs (Intel Xeon).", "r²SCAN single point with force-theorem magnetic anisotropy, continued from the converged state (6 atoms, 486 k-points, 3,888-point k-mesh for the non-self-consistent bands, spin-polarised): 8.6 min on 4 vCPUs (Intel Xeon).", "Together these used 39 vCPU-minutes."]}}